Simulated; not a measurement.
{"formula": "La2SbO", "space_group": "P4/nmm", "property": "optical response and colour of a metal", "method": {"name": "r²SCAN+rVV10", "program": "dft", "known_error": "In our tests on 21 metals, its reflectance near 633 nm missed the measured one by 4 percentage points in the median, but by 19 to 28 in copper, TiN and AuAl₂, and in an earlier test by 38 in VN."}, "notes": ["The spectrum is that of independent particles, without local fields or spin–orbit coupling. The free electrons' damping isn't calculated, but taken as 0.1 eV. The transitions between bands are smeared by 0.1 eV, and their lifetimes, which would smooth peaks and dips, are left out.", "A reflectance is a flat surface's at normal incidence, and the colour is that of its mirror reflection in daylight. They and ε are means over polarisations. The film is free-standing and has that mean ε, and the sunlight is AM1.5G. The sphere is far smaller than the wavelength, and a value for a range is a mean over photon energy. The dip is the lowest clear local minimum from 390 to 750 nm, and its place is only rough.", "r²SCAN+rVV10 misplaces the f levels of La, so the transitions from or to them are unreliable.", "The lowest plasmon is taken as the first energy at which ε₁ rises through zero with an ε₂ under 2, or under 5 if that zero is sharp. The strongest peak of energy loss can lie far higher. Over 8 eV ε₁ often grazes zero, so the plasmon can be many eV wide, and another zero could have counted. Its energy hasn't been tested against measurement."], "values": {"unscreened_plasma_energy_of_free_electrons_eV": 3.28, "least_unscreened_plasma_energy_over_polarisations_eV": 1.29, "polarisation_of_plasmon_and_onset": "across c", "lowest_plasmon_eV": 11.64, "interband_onset_eV": null, "reflectance_percent": {"450 nm": 35, "550 nm": 31, "633 nm": 24, "650 nm": 23}, "permittivity_at_633_nm": {"ε1": 7.6, "ε2": 3.2}, "dip_in_reflectance": {"wavelength_nm": 720, "reflectance_percent": 21}, "interband_ε2": {"0.5 eV": 8.6, "0.75 eV": 3.4, "1 eV": 4.1, "1.25 eV": 5.4, "1.5 eV": 5.1, "2 eV": 3.2, "3 eV": 9.2, "5 eV": 6.3}, "colour_CIELAB": {"L*": 62, "a*": -5, "b*": -6, "C*": 8}, "sunlight_absorbed_by_an_opaque_piece_percent": 65, "daylight_through_a_10_nm_film_percent": 53, "width_of_hyperbolic_range_eV": 0.4, "absorption_of_a_small_sphere_in_water_um2_per_um3": {"400 to 700 nm": 9.1, "700 to 1350 nm": 12}, "mean_interband_ε2_from_800_to_2500_nm": 4.9}, "structure": {"origin_choice": 2, "cell": {"a": 4.708, "c": 9.261}, "sites": [["La", "2a", 0.75, 0.25, 0], ["La", "2c", 0.25, 0.25, 0.345], ["Sb", "2c", 0.25, 0.25, 0.7066], ["O", "2c", 0.25, 0.25, 0.0857]], "relaxed_in": "r²SCAN+rVV10", "starting_structure": "a calculated one from the Alexandria database"}, "ground_state": {"method": "r²SCAN+rVV10", "program": "dft", "energy_above_hull_meV_per_atom": 7, "magnetic_order": "none"}, "notes_on_the_results": {"notes": ["The free electrons' plasma energy is 3.28 eV (3.9 across c and 1.3 along c). The plasmon is given for light polarised across c, where the crystal conducts best. That polarisation's ε₁ first rises through zero at 1.26 eV, but with an ε₂ of 3.8 that is too damped to count as a plasmon. With such a loss a zero counts only if its width is under a fifth of its energy, and this one's width is 0.39 eV. The lowest zero that is sharp, or has little loss, is the plasmon at 11.64 eV.", "Up to 8 eV, the mean ε₂ of the transitions between bands has local peaks of 8.7 at 0.5 eV, 5.4 at 1.4 eV, 12 at 3.8 eV and 7.5 at 5.3 eV. For light polarised across c, the ε₂ of the transitions between bands is already over 1 at 0.3 eV, the lowest energy that is looked at, so no onset is given. A clear window, in which it stays under 1 just above the plasmon, is looked for only where the plasmon lies under 5 eV.", "Between 0.5 and 5 eV, a small sphere of it in water absorbs with its most prominent peak at 1.14 eV, where its cross-section for each volume is 20 μm² per μm³ and ε is −2.7 + 4.1i for the polarisation that absorbs most. By 5 eV that cross-section has risen further, to 47. The sphere's plasmon needs ε₁ near −3.5 and a small ε₂.", "From 0.67 eV to 1.07 eV the crystal is hyperbolic: ε₁ is negative for one polarisation and positive for another, and in both larger in size than ε₂. The loss matters least at 0.73 eV, where ε is −17 + 7.3i across c and 7.1 + 3.1i along c. Its lower end is set by the positive ε₁, and just beyond it ε is 5.0 + 5.0i along c. Its upper end is set by the negative ε₁, and just beyond it ε is −4.5 + 4.5i across c."]}, "run_times": {"this_property": ["r²SCAN+rVV10 single point with independent-particle optics (8 atoms, 294 k-points, 147-point k-mesh for the optics, 150 bands, k·p interpolation between the k-points): 86 s on 4 vCPUs (AMD EPYC)."]}}